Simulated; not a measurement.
{"formula": "Ba6PtAu5", "space_group": "Cmmm", "property": "optical response and colour of a metal", "method": {"name": "r²SCAN", "program": "dft", "known_error": "In our tests on 21 metals, its reflectance near 633 nm missed the measured one by 4 percentage points in the median, but by 19 to 28 in copper, TiN and AuAl₂, and in an earlier test by 38 in VN."}, "notes": ["The spectrum is that of independent particles, without local fields or spin–orbit coupling. The free electrons' damping isn't calculated, but taken as 0.1 eV. The transitions between bands are smeared by 0.1 eV, and their lifetimes, which would smooth peaks and dips, are left out.", "A reflectance is a flat surface's at normal incidence, and the colour is that of its mirror reflection in daylight. They and ε are means over polarisations. The film is free-standing and has that mean ε, and the sunlight is AM1.5G. The sphere is far smaller than the wavelength, and a value for a range is a mean over photon energy. The dip is the lowest clear local minimum from 390 to 750 nm, and its place is only rough.", "r²SCAN puts the filled d bands of Au too high, so any transitions from them begin too low, in a true metal by some tenths of an eV.", "The lowest plasmon is taken as the first energy at which ε₁ rises through zero with an ε₂ under 2, or under 5 if that zero is sharp. The strongest peak of energy loss can lie far higher. Over 8 eV ε₁ often grazes zero, so the plasmon can be many eV wide, and another zero could have counted. Its energy hasn't been tested against measurement."], "values": {"unscreened_plasma_energy_of_free_electrons_eV": 4.63, "least_unscreened_plasma_energy_over_polarisations_eV": 4.42, "polarisation_of_plasmon_and_onset": "none, as they are those of the mean ε", "lowest_plasmon_eV": 8.96, "interband_onset_eV": null, "reflectance_percent": {"450 nm": 32, "550 nm": 30, "633 nm": 31, "650 nm": 33}, "permittivity_at_633_nm": {"ε1": 0.74, "ε2": 6.0}, "dip_in_reflectance": {"wavelength_nm": 570, "reflectance_percent": 27}, "interband_ε2": {"0.5 eV": 7.2, "0.75 eV": 2.2, "1 eV": 4.0, "1.25 eV": 4.8, "1.5 eV": 5.4, "2 eV": 5.6, "3 eV": 6.0, "5 eV": 6.5}, "colour_CIELAB": {"L*": 62, "a*": -2, "b*": -3, "C*": 4}, "sunlight_absorbed_by_an_opaque_piece_percent": 50, "daylight_through_a_10_nm_film_percent": 52, "width_of_hyperbolic_range_eV": 0.0, "absorption_of_a_small_sphere_in_water_um2_per_um3": {"400 to 700 nm": 24, "700 to 1350 nm": 17}, "mean_interband_ε2_from_800_to_2500_nm": 4.2}, "structure": {"cell": {"a": 5.594, "b": 16.784, "c": 7.916}, "sites": [["Ba", "4k", 0, 0, 0.2406], ["Ba", "8n", 0, 0.3376, 0.2471], ["Pt", "2b", 0.5, 0, 0], ["Au", "2c", 0.5, 0, 0.5], ["Au", "4i", 0, 0.1714, 0], ["Au", "4j", 0, 0.1665, 0.5]], "relaxed_in": "r²SCAN", "starting_structure": "a calculated one from the Alexandria database"}, "ground_state": {"method": "r²SCAN", "program": "dft", "energy_above_hull_meV_per_atom": 32, "magnetic_order": "none"}, "notes_on_the_results": {"notes": ["The free electrons' plasma energy is 4.63 eV (4.6 along a, 4.4 along b and 4.8 along c). The mean ε₁ first rises through zero at 1.85 eV, but with an ε₂ of 6.3 that is too damped to count as a plasmon. The lowest zero that is sharp, or has little loss, is the plasmon at 8.96 eV.", "Up to 8 eV, the mean ε₂ of the transitions between bands has local peaks of 8.0 at 2.5 eV and 7.6 at 3.8 eV. It is already over 1 at 0.3 eV, the lowest energy that is looked at, so no onset is given. A clear window, in which it stays under 1 just above the plasmon, is looked for only where the plasmon lies under 5 eV.", "Between 0.5 and 5 eV, a small sphere of it in water absorbs with its most prominent peak at 1.46 eV, where its cross-section for each volume is 26 μm² per μm³ and ε is −3.3 + 5.9i for the polarisation that absorbs most. By 5 eV that cross-section has risen further, to 68. The sphere's plasmon needs ε₁ near −3.5 and a small ε₂.", "From 4.83 eV to 4.90 eV, ε₁ is negative for one polarisation and positive for another, and that is the widest of several such stretches. But to count as hyperbolic it has to be larger in size than ε₂ in both, and no such range is 0.05 eV wide. Within that stretch it comes nearest at 4.87 eV, where ε is −0.18 + 6.8i along a, 0.14 + 7.0i along b and 0.19 + 7.0i along c."]}, "run_times": {"this_property": ["r²SCAN single point with independent-particle optics (12 atoms, 160 k-points, 80-point k-mesh for the optics, 224 bands, k·p interpolation between the k-points): 2.8 min on 4 vCPUs (Intel Xeon)."]}}